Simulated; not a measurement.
{"material": "amorphous Li₃₅Si₃₀B₂₇Al₈ oxide", "nominal_atomic_percent": {"Al": 3.48, "B": 11.74, "Li": 15.22, "O": 56.52, "Si": 13.04}, "how_its_cells_were_made": "The learned potential PET-MAD-S 1.6 cooled 6 melts of about 100 atoms (starting temperature 3800 to 4200 K) at 110 to 120 K/ps, with its pressure corrected to DFT's, to 45% of their starting temperature, and then to 300 K in a few ps. VASP, in r²SCAN+rVV10 without spin, then relaxed each glass's atoms and volume at 0 K. Springs kept the hot anions from pairing. So fast a quench leaves more disorder than a real glass has, and the composition may really crystallise or unmix.", "cell": "Number 6 of 6. One cell's values scatter about the glass's.", "atoms_in_the_cell": {"Al": 4, "B": 11, "Li": 15, "O": 56, "Si": 13}, "structure": {"method": "A learned potential's quench, last relaxed in r²SCAN+rVV10 by our DFT code.", "cubic_cell_side_angstrom": 10.704, "positions_angstrom": {"Al": [[0.99, 8.72, 9.43], [9.16, 2.49, 2.74], [2.16, 2.17, 7.12], [0.85, 4.76, 5.85]], "B": [[1.8, 7.04, 7.54], [2.44, 10.27, 2.57], [8.51, 10.59, 1.31], [6.08, 4.22, 4.87], [3.19, 9.65, 0.45], [6.73, 7.82, 4.25], [6.41, 6.8, 0.86], [8.06, 9.99, 6.74], [4.69, 0.44, 9.87], [10.63, 7.24, 3.29], [4.32, 6.59, 7.82]], "Li": [[3.06, 8.6, 5.01], [6.74, 7.74, 7.26], [8.86, 9.47, 9.27], [5.02, 5.51, 2.28], [4.49, 8.25, 2.59], [1.0, 2.51, 4.37], [4.33, 8.57, 9.1], [3.26, 2.96, 9.63], [3.54, 3.81, 3.93], [5.04, 5.57, 9.95], [3.8, 10.31, 7.31], [8.48, 6.28, 4.75], [4.89, 6.39, 5.14], [8.71, 1.6, 10.65], [10.08, 8.14, 6.49]], "O": [[1.33, 5.91, 7.03], [9.7, 1.85, 8.83], [1.21, 7.07, 2.91], [5.23, 4.75, 4.0], [2.84, 2.17, 4.01], [2.27, 3.03, 0.98], [0.12, 10.22, 9.3], [1.79, 0.55, 1.92], [0.98, 8.12, 7.76], [2.75, 0.76, 6.25], [5.6, 3.43, 5.93], [6.7, 7.2, 5.42], [0.2, 1.62, 0.23], [6.57, 5.39, 0.67], [5.35, 6.99, 8.57], [5.1, 1.81, 9.99], [5.22, 7.19, 1.24], [0.9, 5.32, 0.72], [7.43, 4.49, 4.86], [9.13, 5.38, 10.66], [8.74, 9.49, 2.19], [4.47, 9.08, 6.1], [3.05, 5.27, 2.19], [8.57, 3.17, 6.91], [8.57, 1.13, 1.88], [9.06, 2.46, 4.45], [8.89, 0.41, 6.83], [3.37, 4.84, 10.26], [10.04, 7.55, 4.4], [7.55, 7.28, 3.24], [4.08, 10.68, 0.33], [1.94, 5.03, 4.47], [4.8, 10.41, 8.79], [5.98, 8.93, 3.89], [3.55, 3.11, 7.62], [9.85, 4.91, 5.38], [2.98, 9.26, 1.8], [5.77, 3.95, 8.58], [3.59, 7.14, 3.98], [4.43, 5.53, 6.9], [0.23, 2.6, 2.62], [3.12, 7.26, 7.92], [2.61, 10.22, 3.93], [9.78, 7.01, 1.99], [2.58, 9.01, 10.14], [1.68, 1.65, 8.74], [7.47, 3.18, 10.39], [8.4, 8.85, 7.36], [4.9, 0.53, 4.67], [7.14, 1.61, 8.37], [8.43, 3.91, 2.01], [6.94, 10.18, 5.98], [10.68, 7.57, 10.29], [8.31, 10.45, 0.01], [7.54, 7.59, 0.68], [1.02, 3.08, 6.21]], "Si": [[2.45, 6.17, 3.46], [8.35, 7.97, 2.02], [10.36, 6.3, 0.47], [8.77, 3.71, 5.4], [3.3, 0.85, 4.72], [8.59, 1.76, 7.65], [1.16, 1.97, 1.5], [5.56, 9.85, 5.23], [7.94, 4.46, 0.62], [6.34, 2.62, 9.34], [2.41, 4.67, 0.79], [0.32, 1.1, 9.4], [4.82, 3.97, 7.23]]}}, "density": {"method": "The volume that VASP's r²SCAN+rVV10 gave after the learned potential's quench.", "known_error": "It was 4% from the measured density (root mean square) in 45 oxide glasses and dense films.", "g_per_cm3": 2.16}, "thermal_conductivity": {"method": "Calculated by the harmonic theory of Allen and Feldman, in r²SCAN+rVV10 without spin, by our plane-wave PAW DFT code. That relaxed the cell's atoms again at its volume, to 0.003 eV/Å, and found its force constants by perturbation theory, at 500 eV and Γ. They were interpolated to 4×4×4 wavevectors, with the long-ranged forces of the Born charges. A mode's diffusivity sums its couplings to the others by the heat flux, and we gave that sum's delta function a Gaussian's standard deviation of 1.5 meV, which is four spacings of the lower half of the modes. The modes have Bose–Einstein statistics, and the structure is frozen at every temperature. Anharmonicity, the long free paths of sound waves, any electrons' heat and a film's interfaces are left out.", "known_error": "It usually reads low, and it failed its check on films. For about 55 bulk oxide glasses at room temperature, it gave a median 0.8 of the measured value, and 0.65 to 1.1 for eight in ten. About a quarter of those were measured as diffusivities, which we multiplied by our own heat capacities. For 19 oxide and nitride films the median was 0.8 too, but that range was 0.5 to 1.6, and it predicted the changes between one laboratory's films no better than assuming none. In–Zn and In–Ga–Zn oxides read 0.45 to 0.75, and no oxide of Hf or Zr could be checked. Other temperatures are nearly unchecked, and the cold values can be much lower still, as Si₃N₄'s was at 100 K.", "at_300_k_w_per_m_k": 0.851, "along_x_y_and_z_at_300_k_w_per_m_k": [0.886, 0.874, 0.792], "by_temperature_w_per_m_k": {"100 K": 0.417, "150 K": 0.586, "200 K": 0.705, "250 K": 0.789, "300 K": 0.851, "400 K": 0.933, "500 K": 0.983, "600 K": 1.02}}, "dielectric_response": {"method": "Perturbation theory in r²SCAN+rVV10 by our DFT code, on a shifted 2×2×2 mesh, with the ions' part from the harmonic modes at Γ. One soft mode can dominate that part in a cell.", "known_error": "These weren't themselves checked against measurements. In 356 oxide cells both constants were a median 2% above those of a method in VASP, whose static constant erred by about 25% against measured oxides. That one was 1.6 to 1.8 times too high for five of nine films with much La or Zr, and only 0.4 to 0.6 of the four highest measured constants, those of Nb₂O₅, SrTa₂O₆, LaLuO₃ and a bismuth borate.", "electronic_dielectric_constant": 2.27, "static_dielectric_constant": 5.21, "mean_born_charges_e": {"Al": 2.67, "B": 2.07, "Li": 1.03, "O": -1.6, "Si": 3.15}}, "run_times": ["r²SCAN+rVV10 relaxation, perturbation theory with a field and Allen–Feldman sums in our DFT code (99 atoms): 380 s on 16 vCPUs (AMD EPYC)."]}